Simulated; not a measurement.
{"formula": "Mn2In2O7", "space_group": "Fd-3m", "property": "band gap", "method": {"name": "HSE06, without phonons or spin–orbit coupling", "program": "dft", "known_error": "In our tests on 44 magnetic insulators of 3d metals, HSE06 missed the measured gap, mostly an edge of absorption, by 0.7 eV on average, and was usually too wide."}, "notes": ["The least direct gap is taken within one spin.", "Excitations within a partly filled d shell can absorb light far below this gap.", "HSE06 with spin–orbit coupling isn't set up here for magnets.", "Spin–orbit coupling, which is left out, may change this gap.", "The remaining notes are on the crystal's structure and ground state.", "r²SCAN+U can choose the wrong magnetic order, or give one to a crystal that really has none."], "structure": {"origin_choice": 2, "cell": {"a": 9.734}, "sites": [["Mn", "16c", 0, 0, 0], ["In", "16d", 0.5, 0.5, 0.5], ["O", "8b", 0.375, 0.375, 0.375], ["O", "48f", 0.3309, 0.125, 0.125]], "relaxed_in": "r²SCAN+U (U = 1.7 eV on Mn)", "starting_structure": "a calculated one from the Materials Project"}, "values": {"band_gap_eV": 2.65, "gap_type": "indirect", "valence_top_at": "X", "conduction_bottom_at": "Γ", "least_direct_gap_eV": 3.13, "least_direct_gap_at": "Γ", "band_gap_with_spin_orbit_eV": null, "sizes_of_the_largest_moments_within_atomic_spheres_μB": {"Mn": 2.69}}, "ground_state": {"method": "r²SCAN+U", "program": "dft", "energy_above_hull_meV_per_atom": 0, "band_gap_eV": 1.78, "magnetic_order": "ferromagnetic"}, "notes_on_the_results": {"notes": ["Both edges belong to the minority spin."]}, "run_times": {"this_property": ["HSE06 single point with band energies (22 atoms, 3×3×3 k-mesh, bands at 1 k-point, spin-polarised): 35 s on 16 vCPUs (AMD EPYC)."]}}